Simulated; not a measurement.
{"formula": "SrPaS3", "space_group": "Pnma", "property": "a calculation that gave no result", "of": {"calculation": "an absorption spectrum", "settings": {"gap": "HSE06", "wavelength": 589, "thickness": 500}}, "method": {"name": "an absorption spectrum, for the crystal as relaxed in r²SCAN", "program": "dft"}, "notes": ["The remaining notes are on the crystal's structure and ground state.", "Few compounds of Pa have been made, so a missing competing phase is likelier than usual.", "A partly filled 5f shell has several states in r²SCAN, and a calculation can end in one that is up to 0.1 eV per atom above the lowest, with another gap and another ranking of the magnetic orders.", "With moments on an open 5f shell, the gap in r²SCAN was typically one to two thirds of HSE06's in our tests, both without spin–orbit coupling, which may narrow them.", "r²SCAN can choose the wrong magnetic order, or give one to a crystal that really has none."], "caution": "The crystal's structure or ground state is in some doubt; see the notes after the results.", "structure": {"cell": {"a": 7.585, "b": 4.163, "c": 15.785}, "sites": [["Sr", "4c", 0.1242, 0.25, 0.2081], ["Pa", "4c", 0.2613, 0.25, 0.9574], ["S", "4c", 0.0141, 0.25, 0.4063], ["S", "4c", 0.1658, 0.25, 0.7915], ["S", "4c", 0.3706, 0.25, 0.5553]], "relaxed_in": "r²SCAN", "starting_structure": "a calculated one from the Alexandria database"}, "ground_state": {"method": "r²SCAN", "program": "dft", "energy_above_hull_meV_per_atom": 16, "magnetic_order": "antiferromagnetic"}, "notes_on_the_results": {"notes": ["It was stopped before it finished.", "The remaining notes are on the crystal's structure and ground state.", "The ground state's moments on protactinium are the spins alone, without the orbital moments that spin–orbit coupling brings. The real moments on protactinium, and their order, may be quite different, or they may vanish.", "Against the structure on which the magnetic orders were first compared, the lowest one's relaxation strains the crystal by up to 1.8% and shifts atoms by up to 0.05 Å."]}, "run_times": {"this_calculation": ["r²SCAN single point with independent-particle optics, unfinished (40 atoms, 108 k-points, 317 empty bands, spin-polarised): 5.0 h on 32 vCPUs (Intel Xeon)."]}}